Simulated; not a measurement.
{"title": "Diffusion of Cr through Ti₂AlC, by Al vacancies", "series": ["Cr in conducting carbides, on a metal's site", "Guests in Ti₂AlC, on the Al site"], "method": "Plane-wave PAW DFT in our DFT code, in a neutral periodic cell of the ideal crystal, of fixed size, at 0 K, with no zero-point energy or spin–orbit coupling. The learned potential PET-OMat-S 1.0 proposed starting structures, and gives none of the values. r²SCAN relaxed them with quicker settings: a 2×2×2 k-mesh, a smearing of 0.2 eV, coarser grids, larger cores for a host's late metals, and plane waves that fade out around 390 eV. r²SCAN's energies are single points at those structures, on a 6×6×5 mesh (interpolated from a coarser one) with that cutoff at 510 eV and a search for lower electronic and magnetic states, and are extrapolated from a smearing of 0.1 eV to none. PBEsol, RPBE and optB86b-vdW gave single points on the coarse mesh, with spin only where r²SCAN has moments and with those structures stretched to each one's own lattice, and take r²SCAN's correction for the mesh.", "search": "The potential found 10 forms and tried 43 paths between them. r²SCAN then made 6 relaxations, screened the saddles that could matter by single points, and made 4 climbing-image elastic bands, from bent starts. No saddle's vibrations were calculated. The search allows one vacancy, within 6.1 Å of the guest, and at most one host atom on a wrong site, so it leaves out clusters of vacancies. This is diffusion through the perfect lattice, while in a real film grain boundaries are often much faster.", "definitions": "The migration barrier is the highest saddle of the lowest path found on which the guest can travel without end, over the defect's lowest form. The pair has to travel as a whole, so the vacancy must also get round the guest, or leave it and come back. A binding energy is positive where the two attract. The activation energies are the highest saddle over the lone guest on its site, with and without the cost of making the vacancy, and hold at low temperature while few guests are paired. But where a vacancy costs less than the binding energy, most guests on these sites are paired in equilibrium, so the one with equilibrium vacancies counts from the pair, and equals the migration barrier. Clusters aren't allowed for. A guest that prefers another sort of site has to pay that difference too. A removed host atom joins its own pure element (hexagonal close-packed Ti; face-centred cubic Al; diamond), so energies for different sites aren't for one equilibrium. A relaxation volume is by how much the defect would swell the crystal at a fixed shape (which the bulk modulus also assumes), and directions are on the conventional cell's three axes.", "known_errors": "Against measurements, the main method's activation energies with equilibrium vacancies, taken at a pure element's chemical potential or midway between the two and not at these records' narrower limits, were 51% off on average (2.25 eV, and at worst 101% too high, for Mo in MoSi₂) for 10 cases in TiC, ZrC, NbC, NiAl, MoSi₂, TiSi₂, CoSi₂ and TiN, and 9 were too high. That misses our mark for the values. The other functionals erred alike. The cell's size and the search's limits explain a part. The rest, which wasn't tested, is probably that real samples are off stoichiometry, and diffuse by clusters of defects or along boundaries. So diffusion in a real film may be many decades faster. The barrier wasn't checked apart from the other terms. In tests, a final mesh 1.6 times as dense moved 9 barriers by 0.01 eV on average (0.4% of their size, and 0.03 eV at most), and 21 vacancies' formation energies by 0.03 eV on average (1.4% of their size, and 0.13 eV at most). Cells of twice the size moved 14 barriers by 0.09 eV on average (3.0% of their size, and 0.39 eV at most), and 12 vacancies' formation energies by 0.07 eV on average (2.3% of their size, and 0.29 eV at most). VASP in our DFT code's place moved 7 barriers by 0.01 eV on average (0.3% of their size, and 0.02 eV at most), and 4 vacancies' formation energies by 0.01 eV on average (0.3% of their size, and 0.02 eV at most). The search can miss a lower path or form. Of 53 routes that a test searched again, twice as hard and with other potentials, 4 ended with a saddle or a resting form over 0.1 eV lower, and 2 with one that much higher, by up to 23% of the barrier. Binding energies are less sure in proportion. The denser mesh moved 7 of them by 0.03 eV on average (9% of their size, and 0.06 eV at most), and the larger cells moved 10 by 0.04 eV (10%, and 0.14 eV at most).", "host": {"name": "Ti₂AlC", "structure": "layered MAX phase", "space_group": "P6_3/mmc (194)", "r²SCAN lattice constants, Å": [3.055, 3.055, 13.717], "r²SCAN bulk modulus, GPa": 147, "supercell": "128 sites, at least 12.22 Å from their images", "formation energy, eV per atom": {"r²SCAN": -0.83, "PBEsol": -0.77, "RPBE": -0.74, "optB86b-vdW": -0.77}, "r²SCAN mean Bader charges, e": {"Ti": 1.45, "Al": -0.82, "C": -2.07}}, "values": {"migration barrier, eV": {"r²SCAN": 0.8, "PBEsol": 0.83, "RPBE": 0.77, "optB86b-vdW": 0.79}, "vacancy's formation energy, eV": {"against pure Al": {"r²SCAN": 3.05, "PBEsol": 3.01, "RPBE": 2.76, "optB86b-vdW": 3.0}}, "activation energy with equilibrium vacancies, eV": {"against pure Al": {"r²SCAN": 3.8, "PBEsol": 3.78, "RPBE": 3.48, "optB86b-vdW": 3.73}}, "binding energy of the lowest pair, eV": {"r²SCAN": 0.05, "PBEsol": 0.07, "RPBE": 0.05, "optB86b-vdW": 0.06}, "activation energy at a fixed concentration of vacancies, eV": {"r²SCAN": 0.76, "PBEsol": 0.76, "RPBE": 0.72, "optB86b-vdW": 0.73}, "r²SCAN binding energy of a pair 5.29 Å apart, eV": 0.05, "the path's highest hop that moves the guest": {"in which": "the guest moves 3.16 Å", "its top over the lowest pair, eV": {"r²SCAN": 0.56, "PBEsol": 0.58, "RPBE": 0.56, "optB86b-vdW": 0.53}}, "directions": "That barrier is for travel within the (0 0 1) plane or any equivalent. No way in all three dimensions was established. A vacancy that goes further than 6.1 Å from the guest wasn't tried, and might open more directions at that barrier.", "agreement": "r²SCAN, PBEsol, RPBE and optB86b-vdW put the migration barrier from 0.77 to 0.83 eV, a spread of 7% of r²SCAN's value."}, "rates": {"about": "Each is log₁₀ of a rate in s⁻¹, as ν exp(−E/kT) with that functional's energy. ν is 3.8 THz, the frequency in a sine-shaped well of the limiting hop's r²SCAN height, length and mass. That leaves out the entropy and the number of equivalent hops, which can add two or more decades, and an error of 0.1 eV is 0.75 decades at 400 °C.", "one pair's passages over the highest saddle": {"100 °C": {"r²SCAN": 1.7, "PBEsol": 1.3, "RPBE": 2.1, "optB86b-vdW": 2.0}, "400 °C": {"r²SCAN": 6.6, "PBEsol": 6.3, "RPBE": 6.8, "optB86b-vdW": 6.7}, "800 °C": {"r²SCAN": 8.8, "PBEsol": 8.7, "RPBE": 8.9, "optB86b-vdW": 8.9}}}, "the lowest form, in r²SCAN": {"form": "The guest is on a site of Al, 0.03 Å from its centre. Empty site: Al (5.3 Å from the guest).", "guest's nearest atoms' distances, Å": {"Ti": [2.88, 2.88, 2.89, 2.89, 2.89, 2.89], "Al": [2.98, 2.98, 3.0, 3.01, 3.01, 3.02]}, "guest's Bader charge, e": -0.58, "guest's Bader volume, Å³": 20.4, "guest's moment, μB": 3.5, "relaxation volume, Å³": 0.8, "atoms around the guest (x y z from it, Å)": "Ti -0.02 1.73 2.30; Ti -0.02 1.73 -2.30; Ti 1.50 -0.89 -2.30; Ti 1.50 -0.90 2.30; Ti -1.53 -0.89 2.29; Ti -1.53 -0.89 -2.29; Al 1.49 2.58 0.00; Al 2.98 -0.02 0.00; Al -1.53 2.59 0.00; Al -1.47 -2.62 0.00; Al -3.01 0.01 0.00; Al 1.48 -2.63 0.00"}, "the highest saddle, in r²SCAN": {"on a hop in which": "an atom of Al moves 3.13 Å", "that atom's nearest atoms' distances, Å": {"Al": [2.58], "Ti": [2.7, 2.7, 3.07, 3.07, 3.07, 3.07], "Cr": [2.85]}, "guest's nearest atoms' distances, Å": {"Al": [2.85, 3.04, 3.05, 3.13, 3.14], "Ti": [2.86, 2.86, 2.94, 2.94, 2.94, 2.94]}, "guest's moment, μB": 3.56, "relaxation volume, Å³": 2.5, "atoms around the guest (x y z from it, Å)": "Al 0.00 2.85 0.00; Ti 0.00 1.58 2.38; Ti 0.00 1.58 -2.38; Ti -1.51 -1.02 2.30; Ti -1.51 -1.02 -2.31; Ti 1.52 -1.02 2.30; Ti 1.52 -1.02 -2.31; Al -3.03 -0.19 0.00; Al 3.04 -0.19 0.00; Al -1.49 -2.76 0.00; Al 1.50 -2.76 0.00"}, "path": {"about": "Energies here are r²SCAN's with the quicker settings, over form A, which is the lowest with the final ones. These hops can be repeated without end, and each round advances the guest by 2.65 Å along [2 1 0] on average.", "forms": {"A": {"energy, eV": 0.0, "form": "The guest is on a site of Al, 0.03 Å from its centre. Empty site: Al (5.3 Å from the guest)."}, "B": {"energy, eV": 0.02, "form": "The guest is on a site of Al, 0.06 Å from its centre. Empty site: Al (3.1 Å from the guest)."}}, "hops": [{"from": "B", "to": "B", "in which": "an atom of Al moves 3.13 Å", "top, eV": 0.79}, {"from": "B", "to": "B", "in which": "the guest moves 3.16 Å", "top, eV": 0.57}, {"from": "B", "to": "B", "in which": "an atom of Al moves 3.11 Å", "top, eV": 0.62}]}, "run_times": ["r²SCAN relaxation of the perfect supercell, in our DFT code (128 atoms): 74 s on 16 vCPUs (AMD EPYC).", "r²SCAN single points at the full cutoff, on the fine mesh with a search for lower electronic states, and on the coarse mesh, in our DFT code, 2 runs (127 to 128 atoms): 568 to 589 s each on 32 vCPUs (Intel Xeon).", "single points in PBEsol, RPBE, optB86b-vdW, in our DFT code, 2 runs (127 to 128 atoms): 221 to 306 s each on 8 vCPUs (AMD EPYC).", "relaxations of a reference crystal or molecule in each functional, in our DFT code, 10 runs (1 to 8 atoms): 5 to 60 s each on 8 vCPUs (AMD EPYC, Intel Xeon).", "a search for forms and paths with the learned potential PET-OMat-S 1.0, which only proposes structures (127 atoms): 880 s on 8 vCPUs (AMD EPYC).", "a stretch of the search for the lowest path, which is many r²SCAN relaxations and elastic bands, in our DFT code (127 atoms): 270 s on one H100.", "r²SCAN single points at the full cutoff, on the fine mesh with a search for lower electronic states, and on the coarse mesh, in our DFT code, 7 runs (127 to 128 atoms): 35 to 53 s each on one H100.", "single points in PBEsol, RPBE, optB86b-vdW, in our DFT code, 2 runs (127 to 128 atoms): 30 to 224 s each on one H100.", "a search for single sites' forms with the learned potential PET-OMat-S 1.0, which only proposes structures, 2 runs (127 to 128 atoms): 90 to 171 s each on 4 vCPUs (AMD EPYC, Intel Xeon).", "r²SCAN relaxations of one site, in our DFT code, 2 runs (127 to 128 atoms): 98 to 611 s each on 8 vCPUs (AMD EPYC, Intel Xeon Platinum 8488C)."]}